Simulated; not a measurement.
{"formula": "BaMnSi3O9", "space_group": "P-6c2", "property": "orbital make-up of the electronic states", "method": {"name": "r²SCAN+U (U = 1.7 eV on Mn), with Löwdin's projections of the states", "program": "our DFT code", "known_error": "In our tests on eleven compounds of Cr to Ni, VASP's U, which acts on other orbitals than our DFT code's, gave the d states 1 to 9 points more of the valence edge, in one made the lowest empty state another band's, and moved the d states' centre up by up to 0.4 eV and the anion's p down by up to 0.6 in the five where those were compared, while another choice of orbitals often changes a share by 10 to 60% of itself."}, "notes": ["Our DFT code projects the states on free atoms' orbitals, made orthogonal by Löwdin's method, and our own script averages over energy, so counts and shares are approximate.", "A shell's centre is the mean energy of the middle 80% of its filled states, over all its element's atoms, and its marks are the means around their 10% and 90% points. Its count includes its share of the bonds, so a formally empty shell has one too.", "What a shell has below the lowest energy that is counted, as in the 2s bands of N, O and F, is left out, so its count can be short.", "Energies are from the valence-band top, and states are counted down to −12 eV, or −17 for Ba 5p. A shell may have gaps between its marks, so its centre is a mean and needn't be a level. Weight in a distant band can pull a mark far out, and the centre too.", "The U lowers the filled states of the shell that it acts on and raises the empty ones, so these figures depend on its size.", "The shares of the highest filled and the lowest empty state are means over any states that are degenerate with them. Those within 0.3 eV can differ, since a flatter band nearby can outweigh that state.", "The rest of the states lies in shells that aren't named, such as most elements' outer s, or in no orbital, as between the atoms. Most metals' empty p shells aren't projected on, so their neighbours' counts and shares take in part of that weight.", "The empty d shell of Ba is projected on for the shares, and not for the counts.", "The d shell of Ba is wide enough to take in part of the neighbours' states, so its weight in the filled states can be too high.", "These states are calculated without spin–orbit coupling, which would split Ba 5p.", "The remaining notes are on the crystal's structure and ground state.", "In our tests on oxides, the gap in r²SCAN with a U missed measured ones by 0.5 eV on average, and was about as often too wide as too narrow.", "r²SCAN+U can choose the wrong magnetic order, or give one to a crystal that really has none."], "values": {"filled_shells": {"Ba 5p": {"electrons_per_atom": 5.9, "centre_eV": -10.36, "lower_mark_eV": -10.5, "upper_mark_eV": -9.5}, "Mn 3d": {"electrons_per_atom": 4.7, "centre_eV": -3.92, "lower_mark_eV": -5.6, "upper_mark_eV": -1.1}, "Si 3p": {"electrons_per_atom": 0.9, "centre_eV": -4.6, "lower_mark_eV": -7.0, "upper_mark_eV": -1.9}, "O 2p": {"electrons_per_atom": 5.1, "centre_eV": -2.85, "lower_mark_eV": -6.3, "upper_mark_eV": -0.6}}, "shares_within_0.3_eV_of_the_valence_band_top_percent": {"O 2p": 96, "Mn 3d": 2, "Ba 5d": 1, "the rest": 1}, "shares_within_0.3_eV_of_the_conduction_band_bottom_percent": {"Mn 3d": 54, "O 2p": 34, "Si 3p": 2, "Ba 5d": 1, "the rest": 10}, "shares_of_the_highest_filled_state_percent": {"O 2p": 99, "the rest": 1}, "shares_of_the_lowest_empty_state_percent": {"Mn 3d": 54, "O 2p": 32, "Ba 5d": 1, "Si 3p": 1, "the rest": 11}}, "structure": {"cell": {"a": 6.584, "c": 9.639}, "sites": [["Ba", "2a", 0, 0, 0], ["Mn", "2c", "1/3", "2/3", 0], ["Si", "6k", 0.4529, 0.0383, 0.25], ["O", "6k", 0.4067, 0.263, 0.25], ["O", "12l", 0.1009, 0.4266, 0.1103]], "relaxed_in": "r²SCAN+U (U = 1.7 eV on Mn)", "starting_structure": "a guess, made by putting other elements into another crystal's structure, and relaxing or resizing it with learned potentials"}, "ground_state": {"method": "r²SCAN+U", "program": "our DFT code", "energy_above_hull_meV_per_atom": 0, "magnetic_order": "antiferromagnetic"}, "notes_on_the_results": {"notes": ["The highest energy at which Ba 5p holds most of the states is −10.25 eV, and the next band begins 2.05 eV above that."]}, "run_times": {"this_property": ["Our DFT code, r²SCAN+U single point with density of states, 2 runs (56 atoms, 36 k-points, 270-point k-mesh for the density of states, spin-polarised): 6.5 to 11 min each on 16 vCPUs (AMD EPYC).", "Of these, the runs added for the analysis of the shells (methods run: r²SCAN+U) used 3.0 vCPU-hours.", "Of these, the runs added for the analysis of the band edges (methods run: r²SCAN+U) used 1.7 vCPU-hours.", "A calculation may also rest on runs that weren't added for it."]}}